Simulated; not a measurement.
{"material": "amorphous Sm₀.₉Al₀.₁O₁.₅ on GaN", "family": "amorphous insulators on GaN and silicon carbide", "design": {"channel": "GaN", "host": "Sm", "guest": "Al", "share": 0.1, "nitrogen": 0}, "what": "one cell of amorphous Sm₀.₉Al₀.₁O₁.₅", "formula": "Al4Sm36O60", "method": "Quenched from the melt with the learned potential PET-MAD, which also gave the vibrations, and relaxed with its cell in r²SCAN (our DFT code). The gap with vibrations is from one snapshot, so its difference from the gap at rest is noisy. A gap is at Γ. It passes over one filled level for every 20 anions, and up to as many empty ones that are spread over fewer than ten atoms. The optical permittivity is from r²SCAN in VASP.", "check_against_measurements": {"summary": "Barriers for holes were compared with 18 photoemission values from three groups, mostly of simple oxides on GaN. A change of insulator within one group's values was 0.63 eV off, against 1.03 eV for predicting no change, but among the metal oxides alone it was hardly better than predicting no change. Barriers for electrons failed the same check (1.6 eV off, no better than no change), and oxynitrides, the interface's own dipole and the other properties are unchecked.", "properties": {"barrier for holes": {"bar": "missed, with an error in a change of 0.63 eV, where 0.5 was allowed and predicting no change gives 1.03", "least_change_taken_as_resolved": "0.65 eV"}}, "failed": {"barrier for electrons": "an error in a change of 1.63 eV, against a bar of 0.50 and 1.60 for predicting no change"}}, "known_limit": "Against 12 measured cases on GaN and SiC, ten of this method's conduction edges were within about 0.8 eV, as often high as low. MgO's was about 3 eV too low, and that of an oxide of Al and Ti 1.5 eV too high. So a change in the barrier for electrons between insulators was no better than predicting none. Where our DFT code holds a lanthanide's 4f shell in the core, it uses pslibrary's PAW files with an added f projector. That projector was set by agreement with VASP, so a repeat in VASP isn't wholly independent.", "caveats": ["The learned potential treated Sm as Y. DFT has Sm with its 4f shell in the core, so the edges leave out any 4f levels.", "By our own rule, a cell is partly crystallised if its cations' strongest Bragg peak is over half a perfect crystal's. Glassy ones have 0.15 to 0.4 of it, and some lie between.", "The hybrid's gaps of these glasses can miss those of real films by about 2 eV either way. Silica's is 9.9 eV against a measured 8.9 (Afanas'ev and Stesmans, 2000), and MgO's barriers on GaN are 2.3 eV for holes and 0.1 for electrons, against a measured 1.2 and 2.8 (Supardan and colleagues, 2019)."], "quench_ps": 14.1, "partly_crystallised": false, "density_g_cm3": 6.617, "optical_permittivity_zz": 3.752, "gap_ev": {"r2scan": 3.947, "hse06": 4.915, "dielectric_dependent_pbe0": 5.799, "dielectric_dependent_pbe0_with_vibrations": 5.713}, "cations": {"Al": {"anions_around": 4.0, "median_bond_angstrom": 1.771}, "Sm": {"anions_around": 6.167, "median_bond_angstrom": 2.35}}, "largest_force_left_ev_angstrom": 0.012, "structure_from_learned_potential": {"lattice_angstrom": [[11.535, 0.0, 0.0], [0.0, 11.535, 0.0], [0.0, 0.0, 11.535]], "sites_fractional": [["O", 0.1503, 0.8865, 0.8118], ["Sm", 0.36, 0.0384, 0.5287], ["Sm", 0.05, 0.7318, 0.7442], ["O", 0.4761, 0.537, 0.8234], ["Sm", 0.8697, 0.979, 0.5624], ["O", 0.8978, 0.3044, 0.2794], ["Sm", 0.7582, 0.9311, 0.9997], ["Sm", 0.4882, 0.7031, 0.7271], ["O", 0.0215, 0.5706, 0.8559], ["Sm", 0.4891, 0.8431, 0.0095], ["Sm", 0.9271, 0.9112, 0.2364], ["O", 0.2333, 0.4677, 0.1475], ["O", 0.5184, 0.6731, 0.3354], ["O", 0.6794, 0.1854, 0.3636], ["O", 0.474, 0.1115, 0.6659], ["Sm", 0.6584, 0.7131, 0.215], ["O", 0.1874, 0.3918, 0.6289], ["O", 0.6346, 0.4091, 0.3003], ["Sm", 0.5731, 0.5241, 0.4452], ["O", 0.9621, 0.4938, 0.0968], ["O", 0.799, 0.9169, 0.3815], ["Sm", 0.653, 0.0062, 0.2938], ["O", 0.9685, 0.5163, 0.3592], ["O", 0.2774, 0.7291, 0.3557], ["O", 0.6001, 0.0146, 0.9313], ["O", 0.4387, 0.3581, 0.6404], ["O", 0.6423, 0.6161, 0.6432], ["O", 0.7398, 0.1361, 0.5935], ["O", 0.7488, 0.6192, 0.3589], ["Sm", 0.0768, 0.4129, 0.954], ["Sm", 0.7618, 0.7284, 0.7413], ["Sm", 0.3303, 0.3333, 0.0451], ["O", 0.8502, 0.0925, 0.935], ["O", 0.2543, 0.6912, 0.7426], ["O", 0.6707, 0.3797, 0.5467], ["O", 0.2746, 0.8742, 0.5865], ["Sm", 0.9026, 0.4738, 0.7375], ["O", 0.0079, 0.832, 0.5708], ["Sm", 0.584, 0.5374, 0.9855], ["Sm", 0.0758, 0.2237, 0.6591], ["O", 0.7162, 0.2854, 0.1151], ["O", 0.3946, 0.4645, 0.3712], ["O", 0.4007, 0.1812, 0.9253], ["Sm", 0.3038, 0.5076, 0.7159], ["Al", 0.6251, 0.2698, 0.2416], ["O", 0.2445, 0.1712, 0.5875], ["Sm", 0.5733, 0.2185, 0.5344], ["Sm", 0.9102, 0.6687, 0.445], ["Sm", 0.015, 0.0043, 0.863], ["O", 0.4763, 0.9543, 0.3766], ["Sm", 0.1515, 0.844, 0.4368], ["Sm", 0.6028, 0.4385, 0.7178], ["O", 0.257, 0.3894, 0.8764], ["Sm", 0.8374, 0.264, 0.4597], ["O", 0.3614, 0.9444, 0.0971], ["O", 0.4896, 0.6646, 0.0929], ["Sm", 0.5795, 0.9719, 0.7425], ["Sm", 0.3353, 0.2317, 0.7541], ["O", 0.7511, 0.9083, 0.6908], ["O", 0.9544, 0.08, 0.7064], ["O", 0.033, 0.0872, 0.2416], ["O", 0.1743, 0.1369, 0.8167], ["Sm", 0.884, 0.6381, 0.9973], ["Sm", 0.818, 0.1995, 0.768], ["O", 0.0597, 0.2695, 0.0876], ["O", 0.9061, 0.3227, 0.6236], ["Al", 0.0997, 0.1326, 0.376], ["O", 0.7963, 0.0341, 0.1607], ["Sm", 0.376, 0.0637, 0.247], ["Sm", 0.0734, 0.4078, 0.2465], ["Sm", 0.584, 0.204, 0.9856], ["Al", 0.1207, 0.1352, 0.1251], ["Sm", 0.8768, 0.197, 0.1165], ["Sm", 0.3573, 0.5955, 0.245], ["O", 0.6171, 0.7754, 0.8663], ["O", 0.4201, 0.1898, 0.4193], ["O", 0.9094, 0.8035, 0.8652], ["O", 0.5057, 0.3798, 0.0433], ["Sm", 0.8088, 0.4726, 0.2391], ["O", 0.5068, 0.8561, 0.6174], ["O", 0.9642, 0.3199, 0.84], ["Sm", 0.2802, 0.0293, 0.9494], ["O", 0.6188, 0.8826, 0.1421], ["O", 0.1009, 0.0205, 0.03], ["O", 0.7288, 0.5813, 0.1008], ["O", 0.0138, 0.78, 0.3307], ["Al", 0.2746, 0.8443, 0.7379], ["O", 0.9872, 0.131, 0.4789], ["O", 0.846, 0.7931, 0.1111], ["O", 0.5342, 0.1564, 0.1844], ["O", 0.4198, 0.6129, 0.5755], ["Sm", 0.3006, 0.3325, 0.4717], ["O", 0.7627, 0.5498, 0.8532], ["O", 0.6594, 0.2894, 0.8261], ["Sm", 0.4286, 0.7748, 0.4625], ["O", 0.389, 0.8885, 0.8327], ["O", 0.2673, 0.1659, 0.1268], ["O", 0.1564, 0.2736, 0.3584], ["O", 0.212, 0.0228, 0.3814], ["O", 0.9096, 0.6348, 0.6413]]}, "structure_after_r2scan": {"lattice_angstrom": [[11.889, -0.499, 0.751], [-0.499, 11.693, -0.03], [0.751, -0.03, 11.766]], "sites_fractional": [["O", 0.2163, 0.9259, 0.8005], ["Sm", 0.3198, 0.0209, 0.5479], ["Sm", 0.1043, 0.7343, 0.7318], ["O", 0.5145, 0.5596, 0.8084], ["Sm", 0.8363, 0.9896, 0.5493], ["O", 0.8941, 0.2963, 0.2656], ["Sm", 0.7576, 0.9325, 0.9931], ["Sm", 0.5602, 0.726, 0.7064], ["O", 0.0485, 0.5697, 0.8502], ["Sm", 0.4887, 0.8122, 0.0195], ["Sm", 0.9174, 0.9072, 0.232], ["O", 0.2392, 0.469, 0.1607], ["O", 0.5137, 0.6819, 0.3386], ["O", 0.6719, 0.1745, 0.359], ["O", 0.4414, 0.1129, 0.6601], ["Sm", 0.6643, 0.7076, 0.202], ["O", 0.2058, 0.3941, 0.6466], ["O", 0.6103, 0.3857, 0.3003], ["Sm", 0.5623, 0.522, 0.4348], ["O", 0.9712, 0.4868, 0.0938], ["O", 0.7733, 0.9128, 0.3755], ["Sm", 0.6361, 0.9915, 0.2971], ["O", 0.9265, 0.4802, 0.3853], ["O", 0.2589, 0.7154, 0.3564], ["O", 0.6523, 0.0692, 0.8911], ["O", 0.4559, 0.367, 0.6369], ["O", 0.7126, 0.6255, 0.625], ["O", 0.6984, 0.1327, 0.6194], ["O", 0.7342, 0.6065, 0.3403], ["Sm", 0.0841, 0.3979, 0.9355], ["Sm", 0.8231, 0.7571, 0.7304], ["Sm", 0.3182, 0.3324, 0.0512], ["O", 0.8778, 0.0887, 0.9386], ["O", 0.2869, 0.6987, 0.7663], ["O", 0.6788, 0.3837, 0.5209], ["O", 0.2203, 0.8318, 0.5763], ["Sm", 0.9179, 0.4837, 0.74], ["O", 0.9362, 0.8381, 0.5611], ["Sm", 0.6108, 0.5308, 0.9678], ["Sm", 0.0552, 0.2354, 0.6596], ["O", 0.7198, 0.282, 0.1163], ["O", 0.3845, 0.4731, 0.3846], ["O", 0.3993, 0.1771, 0.9167], ["Sm", 0.3377, 0.518, 0.7236], ["Al", 0.6221, 0.25, 0.2446], ["O", 0.2217, 0.1664, 0.598], ["Sm", 0.5551, 0.2218, 0.5231], ["Sm", 0.8704, 0.6484, 0.4579], ["Sm", 0.0374, 0.0152, 0.8502], ["O", 0.4438, 0.9445, 0.3914], ["Sm", 0.1188, 0.8278, 0.4272], ["Sm", 0.6295, 0.4428, 0.6985], ["O", 0.2789, 0.3982, 0.8818], ["Sm", 0.8388, 0.2908, 0.4582], ["O", 0.3606, 0.9259, 0.1108], ["O", 0.5068, 0.6429, 0.0982], ["Sm", 0.5683, 0.0104, 0.7354], ["Sm", 0.3165, 0.2381, 0.7556], ["O", 0.6972, 0.881, 0.669], ["O", 0.9345, 0.0726, 0.7067], ["O", 0.0299, 0.0826, 0.247], ["O", 0.1349, 0.1896, 0.8254], ["Sm", 0.9082, 0.6425, 0.9919], ["Sm", 0.8037, 0.1917, 0.7921], ["O", 0.0838, 0.267, 0.0883], ["O", 0.8893, 0.326, 0.6329], ["Al", 0.0834, 0.1297, 0.3758], ["O", 0.794, 0.0279, 0.1625], ["Sm", 0.3614, 0.0525, 0.26], ["Sm", 0.0629, 0.4081, 0.2479], ["Sm", 0.5733, 0.219, 0.9926], ["Al", 0.1206, 0.1298, 0.1253], ["Sm", 0.8802, 0.1932, 0.106], ["Sm", 0.3598, 0.5904, 0.2473], ["O", 0.6538, 0.786, 0.8924], ["O", 0.4029, 0.1801, 0.4224], ["O", 0.9578, 0.8131, 0.8483], ["O", 0.497, 0.3834, 0.047], ["Sm", 0.7963, 0.456, 0.2263], ["O", 0.4414, 0.8696, 0.6414], ["O", 0.95, 0.323, 0.8416], ["Sm", 0.2946, 0.0108, 0.9703], ["O", 0.61, 0.881, 0.1359], ["O", 0.101, 0.0178, 0.029], ["O", 0.7407, 0.5694, 0.0912], ["O", 0.9814, 0.7628, 0.3251], ["Al", 0.3333, 0.8447, 0.7595], ["O", 0.965, 0.1405, 0.4775], ["O", 0.8429, 0.7976, 0.0981], ["O", 0.5314, 0.1438, 0.1861], ["O", 0.4625, 0.6238, 0.5827], ["Sm", 0.287, 0.3225, 0.4686], ["O", 0.7961, 0.5853, 0.8498], ["O", 0.6722, 0.3383, 0.8453], ["Sm", 0.3941, 0.7628, 0.4742], ["O", 0.4242, 0.8888, 0.8632], ["O", 0.2659, 0.1482, 0.1338], ["O", 0.1448, 0.2736, 0.3619], ["O", 0.1814, 0.0202, 0.3909], ["O", 0.9764, 0.6362, 0.6304]]}, "run_times": ["r²SCAN and HSE06 on the channel's crystal in our DFT code (4 atoms): 11 s on 16 vCPUs (Intel Xeon).", "melt, quench and vibrations of the glass with PET-MAD, 6 runs (100 atoms): 1,375 to 1,920 s each on 4 vCPUs (AMD EPYC).", "r²SCAN relaxation of the glass in our DFT code, 6 runs (100 atoms): 152 to 867 s each on 16 vCPUs (AMD EPYC).", "levels of the glass in our DFT code, once with HSE06 and twice with dielectric-dependent PBE0, 6 runs (100 atoms): 236 to 836 s each on 16 vCPUs (AMD EPYC, Intel Xeon).", "melt and quench of the insulator on the channel with PET-MAD, 10 runs (277 atoms): 708 to 2,020 s each on 16 vCPUs (AMD EPYC, Intel Xeon).", "r²SCAN relaxation of the stack in our DFT code, 10 runs (367 atoms): 465 to 1,003 s each on 16 vCPUs (AMD EPYC, Intel Xeon)."]}